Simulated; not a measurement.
{"formula": "Sr2Pt4BiSb3", "space_group": "P-4m2", "property": "optical response and colour of a metal", "method": {"name": "r²SCAN", "program": "dft", "known_error": "In our tests on 21 metals, its reflectance near 633 nm missed the measured one by 4 percentage points in the median, but by 19 to 28 in copper, TiN and AuAl₂, and in an earlier test by 38 in VN."}, "notes": ["The spectrum is that of independent particles, without local fields or spin–orbit coupling. The free electrons' damping isn't calculated, but taken as 0.1 eV. The transitions between bands are smeared by 0.1 eV, and their lifetimes, which would smooth peaks and dips, are left out.", "A reflectance is a flat surface's at normal incidence, and the colour is that of its mirror reflection in daylight. They and ε are means over polarisations. The film is free-standing and has that mean ε, and the sunlight is AM1.5G. The sphere is far smaller than the wavelength, and a value for a range is a mean over photon energy. The dip is the lowest clear local minimum from 390 to 750 nm, and its place is only rough.", "The lowest plasmon is taken as the first energy at which ε₁ rises through zero with an ε₂ under 2, or under 5 if that zero is sharp. The strongest peak of energy loss can lie far higher. Over 8 eV ε₁ often grazes zero, so the plasmon can be many eV wide, and another zero could have counted. Its energy hasn't been tested against measurement."], "values": {"unscreened_plasma_energy_of_free_electrons_eV": 3.95, "least_unscreened_plasma_energy_over_polarisations_eV": 2.82, "polarisation_of_plasmon_and_onset": "across c", "lowest_plasmon_eV": 13.36, "interband_onset_eV": null, "reflectance_percent": {"450 nm": 32, "550 nm": 53, "633 nm": 54, "650 nm": 54}, "permittivity_at_633_nm": {"ε1": -3.8, "ε2": 14}, "dip_in_reflectance": {"wavelength_nm": 450, "reflectance_percent": 32}, "interband_ε2": {"0.5 eV": 88, "0.75 eV": 36, "1 eV": 23, "1.25 eV": 24, "1.5 eV": 19, "2 eV": 13, "3 eV": 9.0, "5 eV": 7.9}, "plasmonic_quality_−ε1/ε2_at_633_nm": 0.28, "colour_CIELAB": {"L*": 77, "a*": -3, "b*": 19, "C*": 19}, "sunlight_absorbed_by_an_opaque_piece_percent": 42, "daylight_through_a_10_nm_film_percent": 38, "width_of_hyperbolic_range_eV": 0.0, "absorption_of_a_small_sphere_in_water_um2_per_um3": {"400 to 700 nm": 24, "700 to 1350 nm": 6.8}, "mean_interband_ε2_from_800_to_2500_nm": 33}, "structure": {"cell": {"a": 4.733, "c": 10.673}, "sites": [["Sr", "2g", 0, 0.5, 0.2364], ["Pt", "1a", 0, 0, 0], ["Pt", "1b", 0.5, 0.5, 0], ["Pt", "2g", 0, 0.5, 0.6331], ["Bi", "1c", 0.5, 0.5, 0.5], ["Sb", "1d", 0, 0, 0.5], ["Sb", "2g", 0, 0.5, 0.8775]], "relaxed_in": "r²SCAN", "starting_structure": "a calculated one from the Alexandria database"}, "ground_state": {"method": "r²SCAN", "program": "dft", "energy_above_hull_meV_per_atom": 12, "magnetic_order": "none"}, "notes_on_the_results": {"notes": ["The free electrons' plasma energy is 3.95 eV (4.4 across c and 2.8 along c). The plasmon is given for light polarised across c, where the crystal conducts best. That polarisation's ε₁ first rises through zero at 2.72 eV, but with an ε₂ of 7.9 that is too damped to count as a plasmon. The lowest zero that is sharp, or has little loss, is the plasmon at 13.36 eV.", "Up to 8 eV, the mean ε₂ of the transitions between bands has a local peak of 9.0 at 3.1 eV. For light polarised across c, the ε₂ of the transitions between bands is already over 1 at 0.3 eV, the lowest energy that is looked at, so no onset is given. A clear window, in which it stays under 1 just above the plasmon, is looked for only where the plasmon lies under 5 eV.", "Between 0.5 and 5 eV, a small sphere of it in water absorbs with its most prominent peak at 2.54 eV, where its cross-section for each volume is 34 μm² per μm³ and ε is −0.50 + 4.7i for the polarisation that absorbs most. By 5 eV that cross-section has risen further, to 49. The sphere's plasmon needs ε₁ near −3.5 and a small ε₂.", "From 6.57 eV to 7.52 eV, ε₁ is negative for one polarisation and positive for another, and that is the widest of several such stretches. But to count as hyperbolic it has to be larger in size than ε₂ in both, and no such range is 0.05 eV wide. Within that stretch it comes nearest at 7.24 eV, where ε is −0.91 + 5.7i across c and 0.96 + 5.9i along c."]}, "run_times": {"this_property": ["r²SCAN single point with independent-particle optics (10 atoms, 256 k-points, 128-point k-mesh for the optics, 175 bands, k·p interpolation between the k-points): 2.8 min on 4 vCPUs (AMD EPYC)."]}}